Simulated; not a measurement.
{"formula": "SrMgGe2O6", "space_group": "C2/c", "property": "effective masses", "method": {"name": "r²SCAN without spin–orbit coupling or phonons, as the bare bands' conductivity masses, averaged over each edge's carriers at 300 K", "program": "The DFT code and BoltzTraP2 26.3.1", "known_error": "We have no test on bands as narrow as its holes', whose masses depend strongly on the functional, and whose real carriers often hop as small polarons, while in our tests the electrons' masses of 12 semiconductors were 8% off HSE06's."}, "notes": ["A carrier's mass is the harmonic mean over directions.", "The distance to the next band is the least at one k-point, among the states within 0.1 eV of the edge.", "Coordinates of k are in the reciprocal axes of the conventional cell.", "The remaining notes are on the crystal's structure and ground state.", "The gap in r²SCAN is typically 20 to 30% too narrow, by our tests."], "caution": "The crystal's structure or ground state is in some doubt; see the notes after the results.", "structure": {"cell": {"a": 10.206, "b": 10.436, "c": 5.815, "beta": 110.45}, "sites": [["Sr", "4e", 0, 0.1122, 0.25], ["Mg", "4e", 0, 0.7722, 0.25], ["Ge", "8f", 0.1927, 0.4197, 0.1942], ["O", "8f", 0.1057, 0.28, 0.0791], ["O", "8f", 0.125, 0.0937, 0.6942], ["O", "8f", 0.1485, 0.4628, 0.4565]], "relaxed_in": "r²SCAN", "starting_structure": "a calculated one from the Alexandria database"}, "values": {"electron_mass_mₑ": 0.42, "electron_masses_by_direction_mₑ": {"at 4° from c": 0.35, "along b": 0.47, "at 4° from the normal to the bc plane": 0.48}, "electron_density_of_states_mass_mₑ": 0.42, "effective_density_of_conduction_states_at_300_K_per_cm3": 6.9e+18, "conduction_bottom_at": "Γ", "distance_to_the_next_conduction_band_eV": 1.61, "hole_mass_mₑ": 3.5, "hole_masses_by_direction_mₑ": {"at 17° from a": 2.0, "along b": 5.0, "at 17° from the normal to the ab plane": 6.8}, "hole_density_of_states_mass_mₑ": 3.5, "effective_density_of_valence_states_at_300_K_per_cm3": 1.6e+20, "valence_top_at": "zone-boundary point k = (0, 1, 0)", "distance_to_the_next_valence_band_eV": 0.07}, "ground_state": {"method": "r²SCAN", "program": "dft", "energy_above_hull_meV_per_atom": 112, "magnetic_order": "none"}, "notes_on_the_results": {"notes": ["The remaining notes are on the crystal's structure and ground state.", "The crystal lies 112 meV per atom above another structure of this formula, one built by analogy with a form of CaMgGe₂O₆, in space group C2/c too but with its atoms arranged differently."]}, "run_times": {"this_property": ["r²SCAN single point with band energies, 6 runs (20 atoms, 36 k-points): from 10 s (bands at 52 k-points) to 21 s (bands at 320 k-points) on 16 vCPUs (AMD EPYC), summing to 89 s.", "BoltzTraP2, band interpolation and Boltzmann transport (20 atoms, 8 bands, 460 irreducible k-points): 20 s on 4 vCPUs (AMD EPYC).", "Together these used 25 vCPU-minutes."]}}